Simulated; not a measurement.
{"material": "amorphous SiO₂/largely crystalline HfO₂ with an oxide layer of 75% Nb and 25% Ga", "family": "dipole layers between amorphous silica and largely crystalline hafnia", "design": {"dopant": "Ga", "codopant": "Nb", "share": 75}, "added_cations_1e14_per_cm2": {"Ga": 1.81, "Nb": 5.44}, "method": "Learned potentials made this structure. NEP89 quenched the two films, and PET-MAD relaxed them, and then, with every mass set to 25 u, melted the middle of the stack at 5000 K, held it at 3200 K for 4.5 ps, cooled it to 1400 K in 9 ps and then to 100 K, and relaxed it. r²SCAN at 500 eV (PAW, Γ point, dipole correction) then relaxed it for up to 12 steps, towards 0.12 eV/Å. Atoms tagged 0 stayed where the potentials put them, and those tagged 2 moved as one body. The undoped stacks' and crystalline oxides' values were calculated beforehand in the DFT code, with the same PAW files. A threshold shift is the vacuum step of a blank, which is the same stack with a layer of HfO₂, less this stack's.", "check_against_measurements": "This method missed its check: for six elements, differences between mean shifts were 0.32 V off, where 0.25 was allowed and predicting no change gives 0.44. That supports a large change's direction, and not its size. The other quantities are unchecked. No measured shift was compared for Ga. No measured shift was compared for Nb.", "limits": "There is no silicon channel, gate metal or fixed charge, and the layer was put at the interface by hand. The potentials have no explicit long-range electrostatics. PET-MAD's energies favour large dipoles more than r²SCAN's do, so it probably exaggerates differences between layers. The slab's free faces can set its gap. The melt's height is fixed by an assumed volume for each oxide, which the added thickness mostly repeats.", "note": "This is one small glass. Its step scatters from glass to glass by 0.6 to 1.2 V, depending on the layer, so only the mean of many is a prediction. A state's shares are as the DFT code divides it among the atoms, and another division would give other shares.", "zero_of_the_shifts": "The blank only adds HfO₂ to HfO₂, which should shift nothing, yet its vacuum step lies 0.26 ± 0.05 V from that of the stack with no layer, for an unknown cause. So the zero of these shifts is unsure by about that much, and those from the blank were mostly more negative than the measured ones. This layer's mean shift is negative from the blank and positive from the stack with no layer, so the calculation doesn't show which way it moves a threshold.", "threshold_shift_of_all_cells_V": {"mean": -0.053, "standard_error": 0.064, "cells": 125, "mean_from_the_stack_with_no_layer": 0.201}, "r2SCAN": {"vacuum_step_hafnia_less_silica_eV": -0.88, "slab_gap_eV": 3.135, "highest_filled_state_shares": {"O": 0.95, "Si": 0.0, "Hf": 0.05, "Nb": 0.0, "Ga": 0.0}, "lowest_empty_state_shares": {"O": 0.3, "Si": 0.01, "Hf": 0.03, "Nb": 0.66, "Ga": 0.0}, "threshold_shift_V": 0.333, "largest_force_left_eV_per_angstrom": 0.117, "dopants": {"Ga": {"effective_coordination_number": 4.3, "oxygen_bond_angstrom": 1.861, "share_of_its_oxygens_on_Si": 0.44, "share_of_its_oxygens_on_Hf": 0.33}, "Nb": {"effective_coordination_number": 4.96, "oxygen_bond_angstrom": 1.942, "share_of_its_oxygens_on_Si": 0.23, "share_of_its_oxygens_on_Hf": 0.58}}, "Si_O_Si_bridges": 42, "oxygens_on_one_Si": 12, "O_O_bonds": 0}, "structure_from_the_learned_potentials": {"cell_angstrom": [10.5, 10.5, 29.0], "elements": "O O Si Si O O O O O Si O O O Si Si Si O O Si O Si O O Si O Si O Si O O O O O O O Si Si O Si O Si Si Si O O O Si Si O Si O O O O Si O O Si O O O O O O Si O O O O O Si O Hf O O O O Hf Hf Hf O O O O O Hf O Hf O Hf O O O O Hf Hf O O Hf O O O Hf Hf Hf O O O O Hf O O Hf O O Hf Hf O O O O O O O O Hf O Hf O O O O Hf O O O Hf Hf O Hf O O Hf O O Nb O Ga Nb O O O O Nb Nb O O O O O O O Nb Nb O O O O O Ga", "tags": "01011100010100111110101100111011011000000010000101000001101110110101001122121222111121212111222212121112122211222112112212211112111212212221121211111111111111111111111111", "positions_angstrom": [[4.548, 9.423, 6.051], [9.895, 3.762, 8.928], [1.286, 8.733, 8.66], [2.396, 2.045, 9.014], [2.685, 4.758, 14.878], [3.127, 1.136, 10.176], [8.358, 1.677, 8.221], [8.595, 7.397, 7.514], [8.01, 4.345, 7.326], [4.462, 6.195, 10.088], [7.079, 8.586, 5.561], [0.309, 1.293, 12.087], [4.397, 6.359, 8.438], [4.321, 5.8, 6.941], [5.43, 8.807, 11.745], [1.288, 4.093, 15.328], [8.829, 8.636, 9.833], [6.813, 3.938, 12.782], [9.657, 4.561, 10.295], [0.946, 1.65, 8.203], [9.324, 7.295, 8.993], [2.76, 8.645, 7.972], [5.955, 1.187, 9.479], [3.936, 3.852, 14.331], [8.089, 6.135, 5.335], [7.242, 4.876, 5.982], [7.057, 8.891, 11.765], [4.754, 1.192, 10.57], [4.872, 10.295, 11.389], [6.336, 0.711, 5.079], [4.905, 7.644, 10.733], [3.021, 5.718, 10.667], [6.229, 2.314, 7.118], [9.103, 3.33, 11.25], [2.085, 3.557, 12.196], [0.662, 1.818, 6.592], [0.393, 9.435, 5.985], [3.767, 2.085, 8.053], [6.037, 2.273, 5.521], [2.039, 2.406, 6.016], [8.977, 3.139, 7.79], [6.831, 1.205, 8.119], [9.225, 1.861, 11.996], [0.237, 0.528, 5.686], [6.647, 10.227, 7.498], [4.456, 2.57, 5.38], [3.451, 2.866, 6.635], [8.475, 9.447, 11.21], [1.895, 8.942, 5.543], [1.989, 4.473, 10.899], [9.952, 2.892, 6.507], [6.951, 3.549, 5.009], [3.434, 4.455, 6.918], [9.718, 8.455, 5.392], [8.378, 7.651, 5.927], [4.994, 2.542, 11.428], [2.144, 3.518, 9.584], [3.227, 8.516, 6.398], [8.491, 0.596, 11.173], [0.516, 5.139, 10.911], [9.634, 3.047, 17.909], [3.613, 6.975, 6.071], [4.405, 4.612, 12.986], [5.519, 5.052, 10.619], [6.135, 9.835, 6.0], [8.872, 5.955, 9.844], [0.512, 7.299, 8.836], [9.773, 9.108, 12.196], [0.296, 9.447, 7.598], [5.799, 5.492, 6.375], [5.476, 4.038, 11.908], [1.334, 9.516, 10.082], [1.496, 0.13, 22.461], [5.331, 8.884, 21.982], [9.046, 5.938, 17.941], [0.127, 0.133, 23.934], [9.16, 7.147, 20.243], [9.333, 1.879, 23.561], [1.495, 7.13, 22.46], [9.333, 8.878, 23.564], [3.972, 3.413, 19.921], [9.366, 0.188, 19.831], [1.445, 10.253, 20.284], [3.687, 5.351, 18.332], [5.376, 7.132, 23.94], [0.151, 1.74, 16.684], [8.188, 0.129, 23.99], [5.103, 5.211, 19.856], [2.608, 1.88, 22.177], [10.361, 5.472, 19.862], [4.073, 0.343, 19.887], [3.385, 2.337, 14.244], [0.128, 7.132, 23.935], [8.187, 3.63, 23.988], [4.08, 8.878, 23.565], [6.744, 7.13, 22.466], [6.68, 5.537, 18.484], [0.08, 5.385, 21.977], [2.505, 0.132, 18.606], [7.856, 1.88, 22.178], [5.957, 3.069, 17.824], [6.546, 0.033, 20.269], [7.283, 3.114, 14.524], [1.495, 3.63, 22.46], [5.084, 8.989, 19.848], [8.187, 7.129, 23.991], [5.376, 0.131, 23.939], [7.856, 5.381, 22.177], [7.773, 1.958, 19.081], [5.49, 1.908, 19.648], [7.858, 8.879, 22.178], [5.376, 3.631, 23.94], [4.08, 5.379, 23.566], [5.881, 0.614, 17.709], [1.084, 3.703, 20.265], [4.08, 1.878, 23.567], [7.831, 10.463, 18.356], [6.528, 7.172, 20.395], [0.081, 8.884, 21.978], [5.33, 5.384, 21.983], [1.263, 7.172, 20.358], [0.127, 3.631, 23.933], [2.935, 3.63, 23.988], [4.071, 7.098, 20.166], [4.197, 0.039, 15.413], [9.883, 2.197, 19.848], [6.419, 3.675, 20.361], [6.745, 0.129, 22.467], [3.623, 8.859, 18.36], [1.516, 3.476, 16.796], [8.935, 4.062, 19.963], [2.936, 0.129, 23.989], [2.617, 7.075, 18.808], [0.08, 1.884, 21.976], [2.609, 8.88, 22.174], [10.106, 7.95, 15.775], [9.332, 5.379, 23.562], [6.744, 3.63, 22.466], [5.329, 1.885, 21.982], [2.405, 3.685, 18.626], [6.512, 8.641, 18.36], [2.934, 7.129, 23.987], [10.399, 8.909, 19.869], [2.608, 5.38, 22.176], [1.421, 0.157, 16.597], [3.349, 9.384, 14.194], [1.154, 8.583, 18.213], [1.781, 2.105, 13.24], [7.722, 3.758, 18.15], [0.096, 5.148, 15.134], [5.223, 3.576, 15.322], [0.687, 2.66, 14.704], [8.007, 3.938, 16.235], [1.029, 9.739, 11.931], [7.718, 7.211, 18.913], [9.042, 0.613, 16.894], [2.057, 8.47, 12.658], [6.537, 1.428, 15.235], [1.238, 5.514, 18.413], [3.532, 1.88, 17.733], [2.162, 0.239, 13.33], [8.644, 2.058, 13.484], [9.321, 6.271, 15.996], [5.031, 1.595, 16.33], [8.937, 8.686, 18.344], [7.85, 6.452, 15.126], [2.494, 8.329, 15.41], [1.048, 1.715, 18.637], [4.798, 8.58, 13.253], [0.985, 8.891, 16.39]]}, "structure_after_r2SCAN": {"cell_angstrom": [10.5, 10.5, 29.0], "elements": "O O Si Si O O O O O Si O O O Si Si Si O O Si O Si O O Si O Si O Si O O O O O O O Si Si O Si O Si Si Si O O O Si Si O Si O O O O Si O O Si O O O O O O Si O O O O O Si O Hf O O O O Hf Hf Hf O O O O O Hf O Hf O Hf O O O O Hf Hf O O Hf O O O Hf Hf Hf O O O O Hf O O Hf O O Hf Hf O O O O O O O O Hf O Hf O O O O Hf O O O Hf Hf O Hf O O Hf O O Nb O Ga Nb O O O O Nb Nb O O O O O O O Nb Nb O O O O O Ga", "tags": "01011100010100111110101100111011011000000010000101000001101110110101001122121222111121212111222212121112122211222112112212211112111212212221121211111111111111111111111111", "positions_angstrom": [[4.548, 9.423, 6.051], [9.919, 3.792, 8.892], [1.286, 8.733, 8.66], [2.395, 2.049, 9.004], [2.708, 4.886, 14.616], [3.114, 1.134, 10.167], [8.358, 1.677, 8.221], [8.595, 7.397, 7.514], [8.01, 4.345, 7.326], [4.5, 6.196, 10.057], [7.079, 8.586, 5.561], [0.382, 1.277, 11.997], [4.397, 6.359, 8.438], [4.321, 5.8, 6.941], [5.477, 8.792, 11.728], [1.289, 4.216, 14.995], [8.854, 8.649, 9.816], [6.904, 3.92, 12.539], [9.699, 4.574, 10.273], [0.946, 1.65, 8.203], [9.331, 7.302, 8.99], [2.76, 8.645, 7.972], [5.956, 1.182, 9.471], [3.988, 3.994, 14.147], [8.089, 6.135, 5.335], [7.242, 4.876, 5.982], [7.095, 8.921, 11.74], [4.744, 1.162, 10.546], [4.872, 10.257, 11.342], [6.336, 0.711, 5.079], [4.983, 7.616, 10.717], [3.053, 5.751, 10.636], [6.229, 2.314, 7.118], [9.187, 3.317, 11.201], [2.226, 3.554, 12.112], [0.662, 1.818, 6.592], [0.393, 9.435, 5.985], [3.767, 2.085, 8.053], [6.037, 2.273, 5.521], [2.039, 2.406, 6.016], [8.977, 3.139, 7.79], [6.831, 1.205, 8.119], [9.308, 1.853, 11.937], [0.237, 0.528, 5.686], [6.647, 10.227, 7.498], [4.456, 2.57, 5.38], [3.451, 2.866, 6.635], [8.515, 9.466, 11.193], [1.895, 8.942, 5.543], [2.041, 4.496, 10.842], [9.952, 2.892, 6.507], [6.951, 3.549, 5.009], [3.434, 4.455, 6.918], [9.718, 8.455, 5.392], [8.378, 7.651, 5.927], [4.979, 2.515, 11.397], [2.159, 3.541, 9.528], [3.227, 8.516, 6.398], [8.532, 0.611, 11.124], [0.562, 5.139, 10.898], [9.611, 3.199, 17.597], [3.613, 6.975, 6.071], [4.501, 4.693, 12.794], [5.546, 4.992, 10.433], [6.135, 9.835, 6.0], [8.899, 5.964, 9.85], [0.512, 7.299, 8.836], [9.799, 9.137, 12.187], [0.296, 9.447, 7.598], [5.799, 5.492, 6.375], [5.529, 4.02, 11.74], [1.35, 9.531, 10.057], [1.484, 0.279, 22.082], [5.319, 9.033, 21.603], [8.996, 6.093, 17.57], [0.116, 0.282, 23.555], [9.133, 7.293, 19.875], [9.321, 2.028, 23.183], [1.483, 7.279, 22.081], [9.321, 9.027, 23.185], [3.958, 3.557, 19.558], [9.335, 0.336, 19.476], [1.424, 10.405, 19.92], [3.66, 5.486, 17.965], [5.364, 7.282, 23.561], [0.111, 1.871, 16.346], [8.176, 0.278, 23.611], [5.074, 5.363, 19.481], [2.596, 2.029, 21.799], [10.344, 5.628, 19.484], [4.039, 0.49, 19.521], [3.5, 2.434, 14.2], [0.116, 7.281, 23.556], [8.176, 3.779, 23.61], [4.068, 9.027, 23.186], [6.732, 7.279, 22.088], [6.641, 5.686, 18.131], [0.068, 5.534, 21.598], [2.478, 0.265, 18.244], [7.844, 2.029, 21.799], [5.943, 3.207, 17.484], [6.524, 0.167, 19.901], [7.328, 3.187, 14.318], [1.483, 3.779, 22.082], [5.064, 9.132, 19.466], [8.175, 7.278, 23.612], [5.364, 0.28, 23.56], [7.845, 5.53, 21.798], [7.758, 2.104, 18.761], [5.462, 2.04, 19.3], [7.846, 9.028, 21.799], [5.364, 3.78, 23.562], [4.068, 5.528, 23.188], [5.834, 0.777, 17.404], [1.057, 3.849, 19.888], [4.069, 2.027, 23.188], [7.782, 10.618, 17.995], [6.508, 7.337, 20.015], [0.069, 9.033, 21.599], [5.318, 5.533, 21.604], [1.246, 7.308, 19.98], [0.116, 3.78, 23.554], [2.923, 3.78, 23.61], [4.048, 7.243, 19.779], [4.172, 0.097, 15.262], [9.859, 2.327, 19.505], [6.412, 3.836, 19.968], [6.733, 0.278, 22.088], [3.595, 9.01, 18.007], [1.449, 3.638, 16.481], [8.901, 4.223, 19.631], [2.924, 0.278, 23.61], [2.595, 7.224, 18.421], [0.068, 2.034, 21.597], [2.597, 9.029, 21.795], [10.021, 7.962, 15.459], [9.32, 5.528, 23.184], [6.732, 3.779, 22.088], [5.317, 2.034, 21.604], [2.382, 3.837, 18.278], [6.475, 8.77, 17.965], [2.923, 7.278, 23.609], [10.363, 9.068, 19.516], [2.596, 5.529, 21.797], [1.32, 0.246, 16.191], [3.39, 9.367, 14.131], [1.108, 8.745, 17.888], [1.92, 2.084, 13.112], [7.714, 3.91, 17.882], [0.086, 5.228, 14.698], [5.284, 3.78, 15.122], [0.743, 2.746, 14.41], [8.055, 4.136, 15.935], [1.063, 9.74, 11.899], [7.706, 7.365, 18.54], [8.962, 0.809, 16.538], [2.06, 8.453, 12.637], [6.455, 1.535, 14.909], [1.21, 5.672, 18.033], [3.474, 2.04, 17.386], [2.303, 0.257, 13.175], [8.74, 2.066, 13.427], [9.237, 6.26, 15.577], [4.975, 1.812, 16.02], [8.907, 8.857, 17.989], [7.838, 6.472, 14.609], [2.478, 8.332, 15.33], [1.0, 1.823, 18.264], [4.858, 8.548, 13.228], [0.854, 8.969, 16.076]]}, "run_times": ["melt and quench of 2 cells with the learned potential PET-MAD, 64 runs (170 atoms): 2,083 to 6,668 s each on 4 vCPUs (AMD EPYC, Intel Xeon).", "r²SCAN relaxation, 128 runs (170 atoms): 102 to 1,479 s each on 16 vCPUs (AMD EPYC, Intel Xeon).", "HSE06 single point, 4 runs (170 atoms): 487 to 857 s each on 16 vCPUs (AMD EPYC, Intel Xeon)."]}